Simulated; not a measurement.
{"formula": "YTe3", "space_group": "Cmcm", "property": "relaxed structure and ground state", "method": {"name": "revPBE", "program": "dft", "in_general": "The crystal is relaxed with density functional theory in a plane-wave PAW code, using revPBE, a GGA functional, with spin. DFT starts from a learned potential's guess (PET-MAD or PET-OMat) where that lies near the starting structure, and from the starting structure too where the guess goes far. A few collinear magnetic orders are tried wherever a moment survives, and the relaxation keeps the starting symmetry unless such an order lowers it. All this is at 0 K, for perfectly ordered crystals, without zero-point energy, spin–orbit coupling, a Hubbard U or long-range dispersion forces."}, "caution": "Some of these results are doubtful; see the notes after them.", "values": {"volume_Å3_per_atom": 38.37, "density_g_per_cm3": 5.1, "formation_energy_eV_per_atom": -0.926, "band_gap_eV": 0.0, "magnetic_order": "none"}, "structure": {"cell": {"a": 4.407, "b": 32.165, "c": 4.331}, "sites": [["Y", "4c", 0, 0.1852, 0.25], ["Te", "4c", 0, 0.2856, 0.25], ["Te", "4c", 0, 0.6067, 0.25], ["Te", "4c", 0, 0.8936, 0.25]], "relaxed_in": "revPBE", "starting_structure": "a calculated one from the Materials Project", "before_relaxation": {"space_group": "Cmcm", "cell": {"a": 4.337, "b": 26.363, "c": 4.338}, "sites": [["Y", "4c", 0, 0.1716, 0.25], ["Te", "4c", 0, 0.2932, 0.25], ["Te", "4c", 0, 0.5756, 0.25], ["Te", "4c", 0, 0.9244, 0.25]]}}, "notes_on_the_results": {"notes": ["Relaxed YTe₃: space group Cmcm, 8 atoms in the primitive cell, 38.37 Å³ per atom, 5.10 g/cm³", "Neighbours: Y has 9 Te (5 at 3.23, 2 at 3.33 and 2 at 3.35 Å). Te1 has 5 Y at 3.23 Å. Te2 has 4 Te at 3.09 Å and 2 Y at 3.35 Å. Te3 has 4 Te at 3.09 Å and 2 Y at 3.33 Å.", "The strongest bonds, judged by their lengths, form layers, and the shortest contact between those is Te–Te at 7.18 Å.", "DFT ends in this structure from a learned potential's guess, which lay near the starting structure.", "Formation energy: −0.926 eV per atom, from hcp Y (space group P6_3/mmc) and trigonal Te (space group P3_121).", "Magnetism: no moments. No lower state came from starting with parallel spins.", "Band gap (revPBE): none, so it is a metal. The density of states at the Fermi level, averaged over about 0.1 eV, is 0.25 per eV per atom."], "on_the_method": {"caveats": ["Its layers, chains or molecules are all but unbound in this functional, so its volume probably depends on where the relaxation stopped."]}}, "run_times": {"this_calculation": ["revPBE single point, 4 runs (8 atoms): from 6 s (120 k-points, light settings) to 9 s (120 k-points, spin-polarised, light settings) on 4 vCPUs (AMD EPYC), summing to 30 s.", "revPBE relaxation, 2 runs (8 atoms): 25 s (140 k-points, 9 steps) and 54 s (144 k-points, 15 steps) on 4 vCPUs (AMD EPYC).", "revPBE relaxation (8 atoms, 495 k-points, 11 steps): 23 s on 16 vCPUs (AMD EPYC).", "revPBE single point with band energies (8 atoms, 160 k-points, bands at 166 k-points): 9 s on 16 vCPUs (AMD EPYC).", "Together these used 16 vCPU-minutes."]}}